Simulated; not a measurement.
{"formula": "YbIr", "space_group": "Pm-3m", "property": "optical response and colour of a metal", "method": {"name": "r²SCAN", "program": "dft", "known_error": "In our tests on 21 metals, its reflectance near 633 nm missed the measured one by 4 percentage points in the median, but by 19 to 28 in copper, TiN and AuAl₂, and in an earlier test by 38 in VN."}, "notes": ["The spectrum is that of independent particles, without local fields or spin–orbit coupling. The free electrons' damping isn't calculated, but taken as 0.1 eV. The transitions between bands are smeared by 0.1 eV, and their lifetimes, which would smooth peaks and dips, are left out.", "A reflectance is a flat surface's at normal incidence, and the colour is that of its mirror reflection in daylight. They and ε are means over polarisations. The film is free-standing and has that mean ε, and the sunlight is AM1.5G. The sphere is far smaller than the wavelength, and a value for a range is a mean over photon energy.", "These are the figures of the magnetic order that is given, and can change much with that order. The plasma energy and colour can be far off if the moments are false. Correlation, which makes the electrons of a narrow f band heavier, is left out, so the real plasma energies are probably lower. r²SCAN misplaces the f levels of Yb, so the transitions from or to them are unreliable.", "The lowest plasmon is taken as the first energy at which ε₁ rises through zero with an ε₂ under 2, or under 5 if that zero is sharp. The strongest peak of energy loss can lie far higher. Over 8 eV ε₁ often grazes zero, so the plasmon can be many eV wide, and another zero could have counted. Its energy hasn't been tested against measurement.", "The remaining notes are on the crystal's structure and ground state.", "r²SCAN binds trivalent Yb too weakly, by about 0.6 eV for each Yb atom beyond its usual error, and divalent YbCl₂ by 0.4, in our tests against measurement. It also puts Yb's filled 4f levels too high, which narrows the gap of a compound of divalent Yb or closes it.", "r²SCAN can give a metal moments that are too large, or that the real one lacks, and can choose the wrong order."], "caution": "The crystal's structure or ground state is in some doubt; see the notes after the results.", "structure": {"cell": {"a": 3.357}, "sites": [["Yb", "1a", 0, 0, 0], ["Ir", "1b", 0.5, 0.5, 0.5]], "relaxed_in": "r²SCAN", "starting_structure": "a measured one from the Crystallography Open Database"}, "values": {"unscreened_plasma_energy_of_free_electrons_eV": 5.46, "lowest_plasmon_eV": 12.08, "interband_onset_eV": null, "reflectance_percent": {"450 nm": 46, "550 nm": 56, "633 nm": 63, "650 nm": 64}, "permittivity_at_633_nm": {"ε1": -8.5, "ε2": 12}, "interband_ε2": {"0.5 eV": 109, "0.75 eV": 52, "1 eV": 29, "1.25 eV": 17, "1.5 eV": 15, "2 eV": 11, "3 eV": 6.7, "5 eV": 10}, "plasmonic_quality_−ε1/ε2_at_633_nm": 0.69, "colour_CIELAB": {"L*": 80, "a*": 1, "b*": 11, "C*": 11}, "sunlight_absorbed_by_an_opaque_piece_percent": 33, "daylight_through_a_10_nm_film_percent": 36, "absorption_of_a_small_sphere_in_water_um2_per_um3": {"400 to 700 nm": 27, "700 to 1350 nm": 4.6}, "mean_interband_ε2_from_800_to_2500_nm": 38}, "ground_state": {"method": "r²SCAN", "program": "dft", "energy_above_hull_meV_per_atom": 61, "magnetic_order": "ferromagnetic"}, "notes_on_the_results": {"notes": ["The mean ε₁ first rises through zero at 3.01 eV, but with an ε₂ of 6.8 that is too damped to count as a plasmon. The lowest zero that is sharp, or has little loss, is the plasmon at 12.08 eV.", "Up to 8 eV, the mean ε₂ of the transitions between bands has a local peak of 12 at 5.4 eV. It is already over 1 at 0.3 eV, the lowest energy that is looked at, so no onset is given. A clear window, in which it stays under 1 just above the plasmon, is looked for only where the plasmon lies under 5 eV.", "Between 0.5 and 5 eV, a small sphere of it in water absorbs with its most prominent peak at 2.88 eV, where its cross-section for each volume is 40 μm² per μm³ and ε is −1.3 + 7.0i. The sphere's plasmon needs ε₁ near −3.5 and a small ε₂.", "The remaining notes are on the crystal's structure and ground state.", "Spin–orbit coupling takes the ground state's density of states at the Fermi level from 1.67 to 4.16 per eV per atom. So large a change may come from a sharp peak, and is then unreliable.", "Spin–orbit coupling takes the ground state's largest spin moment from 0.63 to 0.43 μB."]}, "run_times": {"this_property": ["r²SCAN single point with independent-particle optics (2 atoms, 5,488 k-points, 22 empty bands, spin-polarised): 6.4 min on 4 vCPUs (AMD EPYC)."]}}